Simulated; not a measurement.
{"formula": "TiCu2", "space_group": "I4/mmm", "property": "magnetic ground state among collinear orders", "method": {"name": "r²SCAN", "program": "dft", "known_error": "On metals with no moment on V to Ni or in an f shell in our tests, it told rightly whether a magnet has a net moment or is an antiferromagnet in 4 of 7, gave moments to 7 of 18 that have no magnetic order, and made weak magnets' moments several times too large. Its competing phases and elements may have used any of our builds. Put on one zero, their energies agreed within 0.13 meV per atom in nine of ten, but about one magnetic run in fifty ended in another state."}, "notes": ["The moments are spins alone, and a site's is that within a sphere whose radius is about 0.4 of its atom's shortest bond.", "r²SCAN can give a metal moments that are too large, or that the real one lacks, and can choose the wrong order."], "caution": "Some of these results are doubtful; see the notes after them.", "structure": {"cell": {"a": 3.131, "c": 8.075}, "sites": [["Ti", "2a", 0, 0, 0], ["Cu", "4e", 0, 0, 0.3264]], "relaxed_in": "r²SCAN", "starting_structure": "a calculated one from the Alexandria database"}, "values": {"magnetic_order": "antiferromagnetic", "kind_of_order_is_decided_in_this_method": true, "net_moment_μB_per_formula_unit": 0.0, "site_moments_μB": {"Ti": [0.52, -0.52], "Cu": [0.04, -0.04]}, "list_of_orders": [{"order": "the ground state's order (spins opposed in none of the Ti–Ti pairs at 3.13 Å and all at 4.60 Å)", "energy_meV_per_magnetic_atom": -14.5}, {"order": "parallel spins (0.3 μB on Ti)", "energy_meV_per_magnetic_atom": 0}, {"order": "spins opposed in half of the Ti–Ti pairs at 3.13 Å and half at 4.60 Å (0.3 μB on Ti)", "energy_meV_per_magnetic_atom": 17.8}, {"order": "no moments", "energy_meV_per_magnetic_atom": 31}]}, "ground_state": {"method": "r²SCAN", "program": "dft", "energy_above_hull_meV_per_atom": 11}, "notes_on_the_results": {"notes": ["By their coarse meshes of k-points, the list's energies can be several meV off.", "The crystal lies 11 meV per atom above another structure of this formula, one from the Materials Project in space group Cmcm.", "Spins are parallel out to 4.43 Å, and opposed in all of the Ti–Ti pairs at 4.60 Å and in none at 6.26 Å. The spins form alternating (001) layers, 4.0 Å apart.", "This is the lowest state found from five collinear starts. The list's distances and energies, per Ti, are from rougher runs with fewer k-points, on the structure relaxed from parallel spins. With the two compared states relaxed and with the full k-points, this state lies 13.3 meV per Ti below parallel spins."]}}